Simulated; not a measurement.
{"formula": "Ba2Mg6PdGa", "space_group": "R-3m", "property": "relaxed structure and formation energy", "method": {"name": "r²SCAN", "program": "dft", "known_error": "On alloys and other crystals with few anions or none in our tests, it missed measured formation enthalpies by 0.05 eV per atom and volumes by 1.5% on average. Its competing phases and elements may have used any of our builds. Put on one zero, their energies agreed within 0.13 meV per atom in nine of ten, but about one magnetic run in fifty ended in another state."}, "notes": ["A learned potential took the relaxation's first steps, and DFT finished it. No distortion of lower symmetry was looked for, except any that an order of spins or orbitals brings, so the crystal may be unstable against one.", "The hull is built from a list of measured and predicted phases of these elements, in the same method. Most of those were relaxed by a learned potential and then loosely by DFT, which in a few left the potential's cell as it was.", "In our tests the cohesive energies of 22 transition metals missed by 0.4 eV per atom on average, and a compound carries its elements' errors in proportion.", "The states at the Fermi level are averaged over about 0.1 eV.", "Our list of phases has no other structure of this formula, so none was compared."], "structure": {"cell": {"a": 7.15, "c": 19.133}, "sites": [["Ba", "6c", 0, 0, 0.2133], ["Mg", "18h", 0.1458, 0.8542, 0.6107], ["Pd", "3a", 0, 0, 0], ["Ga", "3b", 0, 0, 0.5]], "relaxed_in": "r²SCAN", "before_relaxation": {"source": "a calculated one from the Alexandria database", "space_group": "R-3m", "cell": {"a": 7.193, "c": 19.172}, "sites": [["Ba", "6c", 0, 0, 0.2129], ["Mg", "18h", 0.1456, 0.8544, 0.6105], ["Pd", "3a", 0, 0, 0], ["Ga", "3b", 0, 0, 0.5]]}}, "values": {"formation_energy_eV_per_atom": -0.263, "energy_above_hull_meV_per_atom": 44, "cohesive_energy_eV_per_atom": 2.39, "band_gap_eV": 0.0, "states_at_fermi_level_per_eV_per_atom": 0.44, "unenhanced_sommerfeld_coefficient_mJ_per_K2_per_mol_of_atoms": 1.03, "density_g_per_cm3": 3.51, "volume_Å3_per_atom": 28.24, "magnetic_order": "none", "dimensions_of_bonding": 3, "is_polar": false, "nearest_neighbours_Å": {"Mg–Pd": 2.56, "Mg–Ga": 2.78, "Ba–Mg": 3.79}, "neighbours": {"Ba": "12 Mg (6 at 3.79, 3 at 3.80 and 3 at 3.82 Å), 1 Pd at 4.08 Å, 3 Ga at 4.22 Å and 3 Ba at 4.50 Å", "Mg": "1 Pd at 2.56 Å, 1 Ga at 2.78 Å (Pd–Mg–Ga 155°), 4 Mg (2 at 3.13 and 2 at 3.16 Å) and 4 Ba (2 at 3.79, 1 at 3.80 and 1 at 3.82 Å)", "Pd": "6 Mg at 2.56 Å", "Ga": "6 Mg at 2.78 Å"}, "lowest_mixture_of_other_formulas": [{"formula": "BaMg2", "space_group": "P6_3/mmc", "share_of_atoms": 0.3, "formation_energy_eV_per_atom": -0.097, "structure_is_from": "the Materials Project"}, {"formula": "BaMgGa", "space_group": "P4/nmm", "share_of_atoms": 0.3, "formation_energy_eV_per_atom": -0.372, "structure_is_from": "OQMD"}, {"formula": "Mg5Pd2", "space_group": "P6_3/mmc", "share_of_atoms": 0.206, "formation_energy_eV_per_atom": -0.468, "structure_is_from": "the Materials Project"}, {"formula": "Mg26Pd7", "space_group": "Fm-3", "share_of_atoms": 0.194, "formation_energy_eV_per_atom": -0.366, "structure_is_by_analogy": true}], "energy_above_that_mixture_meV_per_atom": 44}, "notes_on_the_results": {"notes": ["The formation energy is relative to bcc Ba, hcp Mg, fcc Pd (ferromagnetic in r²SCAN, unlike the real metal; the moments lower that metal by about 10 meV per Pd atom) and α-Ga.", "No lower state came from starting with parallel or opposed spins."]}, "run_times": {"relaxation_and_ground_state": ["The learned potential PET-MAD, first guess at the structure, which DFT may not use (10 atoms): 12 s on 4 vCPUs (AMD EPYC).", "r²SCAN single point, 7 runs (10 atoms): from 8 s (5×5×5 k-mesh, light settings) to 28 s (5×5×5 k-mesh, spin-polarised, light settings) on 4 vCPUs (AMD EPYC), summing to 1.9 min.", "r²SCAN single point, 3 runs (20 atoms, 64 k-points, spin-polarised, light settings): 11 to 14 s each on 16 vCPUs (AMD EPYC), summing to 36 s.", "r²SCAN relaxation (10 atoms, 162 k-points, 4 steps): 5 s on 16 vCPUs (AMD EPYC).", "r²SCAN single point with band energies (10 atoms, 196 k-points, bands at 101 k-points): 11 s on 16 vCPUs (AMD EPYC).", "Together these used 22 vCPU-minutes."]}}